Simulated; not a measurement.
{"formula": "TaTe2", "space_group": "Fmm2", "property": "Bader charges", "method": {"name": "r²SCAN+rVV10, with Bader's analysis of the density", "program": "our DFT code", "known_error": "In our tests on over 100 crystals, our DFT code's and VASP's mean charges of an element differed by 0.01 e in the median, and by about 0.3 e at most, in perchlorates, where our DFT code's match a calculation with all the electrons."}, "notes": ["A Bader charge is not an oxidation state: in a salt it's usually smaller, and in an alloy it also counts how the atoms share the space.", "Our own script averages the atoms' charges, and gives any maximum of the density on a bond between two like atoms of a non-metal or metalloid to those atoms.", "Electrons between the atoms, as in an electride, count as an atom's unless the density has a maximum there.", "The values leave out spin–orbit coupling.", "The remaining notes are on the crystal's structure and ground state.", "The magnetic orders were compared without spin–orbit coupling, which is strong on Ta, and can change which is lowest.", "r²SCAN+rVV10 can give a metal moments that are too large, or that the real one lacks, and can choose the wrong order."], "caution": "The crystal's structure or ground state is in some doubt; see the notes after the results.", "values": {"mean_charges_e": {"Ta": 1.3, "Te": -0.65}, "mean_basin_volumes_Å3": {"Ta": 16.1, "Te": 33.9}}, "structure": {"cell": {"a": 3.708, "b": 14.279, "c": 6.348}, "sites": [["Ta", "4a", 0, 0, 0], ["Te", "8c", 0, 0.1273, 0.3341]], "relaxed_in": "r²SCAN+rVV10", "starting_structure": "a calculated one from the Alexandria database"}, "ground_state": {"method": "r²SCAN+rVV10", "program": "our DFT code", "energy_above_hull_meV_per_atom": 29, "magnetic_order": "antiferromagnetic"}, "notes_on_the_results": {"notes": ["The remaining notes are on the crystal's structure and ground state.", "The crystal lies 29 meV per atom above another structure of this formula, one from the Materials Project in space group C2/m.", "The ground state's bands, in r²SCAN+rVV10, touch or overlap only slightly, and that functional can close a real gap.", "Spin–orbit coupling takes the ground state's density of states at the Fermi level from 0.12 to 0.30 per eV per atom."]}, "run_times": {"this_property": ["Our DFT code, r²SCAN+rVV10 single point with Bader charges (12 atoms, 648 k-points, spin-polarised): 4.9 min on 16 vCPUs (Intel Xeon)."]}}